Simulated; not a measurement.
{"formula": "Cu2Mn3V(PO4)6", "space_group": "P1", "property": "magnetic ground state among collinear orders", "method": {"name": "r²SCAN+U (U = 1.7 eV on Mn and 1 eV on V)", "program": "dft", "known_error": "On oxides and halides with a U in our tests, it told rightly whether a magnet has a net moment or is an antiferromagnet in 158 of 184, missed measured ordered moments by 0.3 μB on average, and gave an order to 10 of 11 that really have none. Its competing phases and elements may have used any of our builds. Put on one zero, their energies agreed within 0.13 meV per atom in nine of ten, but about one magnetic run in fifty ended in another state."}, "notes": ["The moments are spins alone, and a site's is that within a sphere whose radius is about 0.4 of its atom's shortest bond.", "A label such as Cu2 counts that element's sites, in the structure's order.", "r²SCAN binds monovalent Cu in oxides too weakly against divalent Cu and the metal, by about 0.1 eV for each Cu atom in our test against measurement. So it makes Cu₂O unstable against CuO and Cu, though the real one is stable.", "With a U, an order of the d orbitals can distort a crystal far more than it really does."], "caution": "Some of these results are doubtful; see the notes after them.", "values": {"magnetic_order": "ferrimagnetic", "kind_of_order_is_decided_in_this_method": false, "net_moment_μB_per_formula_unit": 6.0, "magnetisation_T": 0.16, "site_moments_μB": {"Cu2": 0.74, "Cu1": 0.71, "Mn1": 3.29, "Mn3": 2.55, "Mn2": -3.27, "V": 0.8, "O24": 0.04, "O2": 0.04, "O6": 0.05, "O10": 0.05, "O12": -0.04, "O7": 0.07}, "list_of_orders": [{"order": "spins opposed in none of the Cu1–Mn3 pairs at 2.93 Å, all of the Cu2–Mn2 pairs at 2.95 Å and all of the Mn1–V pairs at 4.40 Å", "energy_meV_per_magnetic_atom": -4.3}, {"order": "the ground state's order (spins opposed in none of the Cu1–Mn3 pairs at 2.93 Å, all of the Cu2–Mn2 pairs at 2.95 Å and none of the Mn1–V pairs at 4.40 Å)", "energy_meV_per_magnetic_atom": -4.0}, {"order": "spins opposed in all of the Cu1–Mn3 pairs at 2.93 Å, all of the Cu2–Mn2 pairs at 2.95 Å, all of the Mn1–V pairs at 4.40 Å and all of the Cu2–V pairs at 4.84 Å", "energy_meV_per_magnetic_atom": -3.1}, {"order": "Cu and V opposed to Mn (spins opposed in all of the Cu1–Mn3 pairs at 2.93 Å, all of the Cu2–Mn2 pairs at 2.95 Å, all of the Mn1–V pairs at 4.40 Å and none of the Cu2–V pairs at 4.84 Å)", "energy_meV_per_magnetic_atom": -2.3}, {"order": "parallel spins", "energy_meV_per_magnetic_atom": 0}]}, "structure": {"cell": {"a": 8.091, "b": 8.374, "c": 8.442, "alpha": 116.62, "beta": 92.53, "gamma": 118.36}, "sites": [["Cu", "1a", 0, 0, 0], ["Cu", "1a", 0.4871, 0.9861, 0.4922], ["Mn", "1a", 0.3528, 0.2827, 0.6409], ["Mn", "1a", 0.6269, 0.6964, 0.3363], ["Mn", "1a", 0.8476, 0.2744, 0.1329], ["V", "1a", 0.1303, 0.7022, 0.8436], ["P", "1a", 0.0267, 0.7677, 0.2334], ["P", "1a", 0.2445, 0.5097, 0.4578], ["P", "1a", 0.434, 0.1977, 0.95], ["P", "1a", 0.5521, 0.785, 0.0284], ["P", "1a", 0.7303, 0.4599, 0.5106], ["P", "1a", 0.9497, 0.206, 0.7462], ["O", "1a", 0.0195, 0.438, 0.8219], ["O", "1a", 0.0509, 0.8129, 0.0705], ["O", "1a", 0.0905, 0.3469, 0.2579], ["O", "1a", 0.1034, 0.1624, 0.6809], ["O", "1a", 0.1773, 0.6243, 0.6083], ["O", "1a", 0.2246, 0.0037, 0.9139], ["O", "1a", 0.2253, 0.9144, 0.39], ["O", "1a", 0.2972, 0.3761, 0.4948], ["O", "1a", 0.3826, 0.8064, 0.9723], ["O", "1a", 0.4184, 0.6912, 0.447], ["O", "1a", 0.4391, 0.1782, 0.7597], ["O", "1a", 0.4549, 0.397, 0.0979], ["O", "1a", 0.5357, 0.5897, 0.8777], ["O", "1a", 0.5428, 0.803, 0.2165], ["O", "1a", 0.5582, 0.2804, 0.5237], ["O", "1a", 0.5936, 0.1619, 0.9973], ["O", "1a", 0.6815, 0.5961, 0.4756], ["O", "1a", 0.7499, 0.0547, 0.5901], ["O", "1a", 0.7608, 0.9833, 0.0688], ["O", "1a", 0.7978, 0.3433, 0.3595], ["O", "1a", 0.8762, 0.8159, 0.3007], ["O", "1a", 0.8881, 0.619, 0.7082], ["O", "1a", 0.9312, 0.1664, 0.9127], ["O", "1a", 0.9499, 0.5314, 0.1499]], "relaxed_in": "r²SCAN+U (U = 1.7 eV on Mn and 1 eV on V)", "starting_structure": "a calculated one from the Materials Project"}, "ground_state": {"method": "r²SCAN+U", "program": "dft", "energy_above_hull_meV_per_atom": 62}, "notes_on_the_results": {"notes": ["By their coarse meshes of k-points, the list's energies can be several meV off.", "The crystal's relaxation began in space group R3 with 36 atoms in the primitive cell, and didn't keep that symmetry.", "The magnetic order is undecided, since the lowest states are too close to rank with confidence. One of them has opposed spins and no net moment, and the values are for another. Spins are parallel out to 2.93 Å, and opposed in all of the Cu2–Mn2 pairs at 2.96 Å and in none of the Cu2–Mn1 pairs at 2.97 Å.", "No state is clearly lower than this one, of those found from 69 collinear starts. The list's distances and energies, per Cu or Mn or V atom, are from rougher runs with fewer k-points, on the structure relaxed from parallel spins. With the two compared states relaxed and with the full k-points, this state lies 4.2 meV per Cu or Mn or V atom below parallel spins. The list leaves out further states, from −2.7 up.", "The electrons with a U may settle in several states, and this is the lowest that a search found in this cell. The orbitals with a U have less symmetry than the starting structure, and the atoms were free to follow. A run that starts from free atoms' orbitals, with high parallel spins, ends instead in a metal. That lies 5 meV per atom above the lowest state that a search of the orbitals finds, with both on a starting guess that a learned potential had relaxed and DFT hadn't.", "The crystal has moments on Cu, which has no U, and in our tests on such compounds the gap in r²SCAN+U was typically a third of HSE06's."]}}